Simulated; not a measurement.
{"formula": "Na3Cr2SbTe6", "space_group": "C2/m", "property": "relaxed structure and formation energy", "method": {"name": "r²SCAN+rVV10", "program": "dft"}, "notes": ["A learned potential took the relaxation's first steps, and DFT finished it. No distortion of lower symmetry was looked for, except any that an order of spins or orbitals brings, so the crystal may be unstable against one.", "The values with spin–orbit coupling rest on a further run, with no atom moved and the spins started along c. All the others leave it out.", "The hull is built from a list of measured and predicted phases of these elements, in the same method. Most of those were relaxed by a learned potential and then loosely by DFT, which in a few left the potential's cell as it was.", "In our tests the cohesive energies of 22 transition metals missed by 0.4 eV per atom on average, and a compound carries its elements' errors in proportion.", "A label such as Na1 counts that element's sites, in the structure's order.", "Our list of phases has no other structure of this formula, so none was compared.", "r²SCAN+rVV10 can choose the wrong magnetic order, or give one to a crystal that really has none."], "caution": "Some of these results are doubtful; see the notes after them.", "structure": {"cell": {"a": 7.19, "b": 12.459, "c": 7.779, "beta": 108.06}, "sites": [["Na", "2a", 0, 0, 0], ["Na", "4g", 0, 0.3438, 0], ["Cr", "4h", 0, 0.1675, 0.5], ["Sb", "2d", 0, 0.5, 0.5], ["Te", "4i", 0.2124, 0, 0.7108], ["Te", "8j", 0.2494, 0.1792, 0.2869]], "relaxed_in": "r²SCAN+rVV10", "before_relaxation": {"source": "a calculated one from the Alexandria database", "space_group": "C2/m", "cell": {"a": 7.239, "b": 12.553, "c": 7.906, "beta": 107.97}, "sites": [["Na", "2a", 0, 0, 0], ["Na", "4g", 0, 0.3443, 0], ["Cr", "4h", 0, 0.1676, 0.5], ["Sb", "2d", 0, 0.5, 0.5], ["Te", "4i", 0.2085, 0, 0.7064], ["Te", "8j", 0.2496, 0.1805, 0.2921]]}}, "values": {"formation_energy_eV_per_atom": -0.654, "energy_above_hull_meV_per_atom": 26, "cohesive_energy_eV_per_atom": 3.05, "band_gap_eV": 0.3, "gap_is_direct": true, "least_direct_gap_eV": 0.3, "density_g_per_cm3": 5.31, "volume_Å3_per_atom": 27.61, "magnetic_order": "ferromagnetic", "kind_of_order_is_decided_in_this_method": true, "net_moment_μB_per_formula_unit": 6.0, "formation_energy_with_spin_orbit_eV_per_atom": -0.645, "band_gap_with_spin_orbit_eV": 0.27, "dimensions_of_bonding": 3, "is_polar": false, "nearest_neighbours_Å": {"Cr–Te": 2.79, "Sb–Te": 3.01, "Na–Te": 3.09}, "neighbours": {"Na1": "6 Te (2 at 3.09 and 4 at 3.27 Å) [NaTe₆ octahedron, angles 78 to 102°]", "Na2": "6 Te (2 at 3.15, 2 at 3.20 and 2 at 3.29 Å) [NaTe₆ octahedron, angles 77 to 105°]", "Cr": "6 Te (2 at 2.79 and 4 at 2.80 Å) [CrTe₆ octahedron, angles 83 to 94°]", "Sb": "6 Te (2 at 3.01 and 4 at 3.02 Å) [SbTe₆ octahedron, angles 85 to 95°]", "Te1": "2 Cr at 2.80 Å, 1 Sb at 3.01 Å and 3 Na (1 at 3.09 and 2 at 3.20 Å)", "Te2": "2 Cr at 2.79 and 2.80 Å, 1 Sb at 3.02 Å and 3 Na (1 at 3.15, 1 at 3.27 and 1 at 3.29 Å)"}, "shortest_distances_of_other_pairs_Å": {"Na–Na": 3.89}, "lowest_mixture_of_other_formulas": [{"formula": "NaCrTe2", "space_group": "P-3m1", "share_of_atoms": 0.667, "formation_energy_eV_per_atom": -0.754, "structure_is_from": "OQMD"}, {"formula": "NaSbTe2", "space_group": "R-3m", "share_of_atoms": 0.333, "formation_energy_eV_per_atom": -0.532, "structure_is_from": "the Materials Project"}], "energy_above_that_mixture_meV_per_atom": 26}, "notes_on_the_results": {"notes": ["Through its 6 Te, each Na shares edges with 6 Na, 4 Cr and 2 Sb, and corners with 4 Cr and 2 Sb. Through its 6 Te, Cr shares edges with 6 Na, 3 Cr and 3 Sb, and corners with 6 Na. Through its 6 Te, Sb shares edges with 6 Na and 6 Cr, and corners with 6 Na.", "The formation energy is relative to bcc Na, antiferromagnetic bcc Cr, rhombohedral Sb and trigonal Te.", "The band gap is direct, at the zone-boundary point k = (0, 0, 0.5). Both edges of the gap belong to the majority spin. Here k is in the reciprocal axes of the conventional cell.", "Spin–orbit coupling changes the gap by at most a third, and on average narrows the direct gaps by under a third of the least one, so the bands are taken not to be inverted by it.", "Calculated moments can open a gap as narrow as this crystal's in one that is really a metal, as r²SCAN's do in TaSe₂, though a real gap may also be wider."], "on_the_method": {"known_error": "On compounds with a large volume per atom in our tests, it missed measured formation enthalpies by 0.06 eV per atom and volumes by 1.7% on average. Its competing phases and elements may have used any of our builds. Put on one zero, their energies agreed within 0.13 meV per atom in nine of ten, but about one magnetic run in fifty ended in another state."}}, "run_times": {"relaxation_and_ground_state": ["The learned potential PET-OMat, first guess at the structure, which DFT may not use (12 atoms): 11 s on 4 vCPUs (AMD EPYC).", "r²SCAN+rVV10 single point, 4 runs (12 atoms, spin-polarised): from 22 s to 25 s (both of those: 36 k-points, light settings) on 4 vCPUs (Intel Xeon), summing to 94 s.", "r²SCAN+rVV10 single point, 14 runs (spin-polarised): from 9 s (48 atoms, 12 k-points, light settings) to 54 s (24 atoms, 80 k-points) on 16 vCPUs, summing to 4.5 min.", "r²SCAN+rVV10 relaxation (12 atoms, 4×4×4 k-mesh, spin-polarised, 5 steps): 9 s on 16 vCPUs (AMD EPYC).", "r²SCAN+rVV10 single point with band energies, 3 runs (12 atoms, spin-polarised): from 10 s (160 k-points, bands at 16 k-points) to 69 s (160 k-points, bands at 130 k-points) on 16 vCPUs, summing to 1.7 min.", "r²SCAN+rVV10+SOC single point with band energies, 2 runs (12 atoms, 36 k-points): 43 s (with a search for the band edges over many further k-points) and 47 s (bands at 16 k-points) on 16 vCPUs (Intel Xeon).", "Together these used 2.2 vCPU-hours."]}}